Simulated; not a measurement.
{"formula": "FeNiPd", "space_group": "I4mm", "property": "band gap", "method": {"name": "HSE06, without phonons or spin–orbit coupling", "program": "dft", "known_error": "In our tests HSE06 closed several narrow gaps, of up to 0.3 eV, and an optical one of 0.75 eV. A zero can also be false where the real crystal has a lower symmetry."}, "notes": ["The remaining notes are on the crystal's structure and ground state.", "r²SCAN puts the magnetic metals Cr, Fe and Co too low in energy beside many of their compounds, so one that has been made can seem unstable, most of all where that element is among its competing phases.", "r²SCAN can give a metal moments that are too large, or that the real one lacks, and can choose the wrong order."], "values": {"band_gap_eV": 0.0}, "structure": {"cell": {"a": 2.657, "c": 10.713}, "sites": [["Fe", "2a", 0, 0, 0], ["Ni", "2a", 0, 0, 0.3495], ["Pd", "2a", 0, 0, 0.6755]], "relaxed_in": "r²SCAN", "starting_structure": "a calculated one from the Alexandria database"}, "ground_state": {"method": "r²SCAN", "program": "dft", "energy_above_hull_meV_per_atom": 70, "band_gap_eV": 0.0, "magnetic_order": "ferromagnetic"}, "notes_on_the_results": {"notes": ["Neither spin has a gap at the Fermi level in HSE06."]}, "run_times": {"this_property": ["HSE06 single point with band energies (3 atoms, 512 k-points, bands at 6 k-points, spin-polarised): 37 s on 16 vCPUs (AMD EPYC).", "HSE06 single point (3 atoms, 512 k-points, spin-polarised): 20 s on 16 vCPUs (AMD EPYC).", "Together these used 15 vCPU-minutes."]}}